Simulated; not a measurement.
{"formula": "Hf0.486Zr0.514S2", "space_group": "P-3m1", "property": "random alloy", "of": {"alloy": "Hf1-xZrxS2", "x": 0.514}, "method": {"name": "r²SCAN+rVV10 on a special quasirandom cell of 105 atoms, at 0 K and without the entropy of mixing; the gap is HSE06's without spin–orbit coupling, self-consistent on one k-point, plus what a dense mesh adds in the end members, and with degenerate band edges averaged", "program": "The DFT code, and icet 4.0 for the arrangement", "known_error": "In our tests on 150 semiconductors to which it gave 1 to 4 eV, HSE06 missed the measured gap by 0.3 eV on average, and was up to about 1 eV too narrow in ionic ones; in 15 alloys, mostly of tetrahedral semiconductors, its bowing was 0.2 eV off on average."}, "notes": ["A point with no name holds a band edge of an end member, and in the alloy may lie on a valley's slope.", "The distances are means over each shared site's 6 nearest atoms.", "Our list of phases has no other structure of this formula, so none was compared.", "Coordinates of k are in the reciprocal axes of the conventional cell."], "values": {"band_gap_eV": 1.73, "band_gap_with_spin_orbit_eV": 1.73, "gap_type": "indirect", "valence_top_at": "near k = (0.07, 0.02, 0)", "conduction_bottom_at": "L", "least_direct_gap_at_the_points_calculated_eV": 2.61, "gaps_to_the_conduction_edge_at_other_points_eV": {"M": 1.87, "near k = (0, 0.29, 0.26)": 2.08}, "bowing_at_this_x_eV": 0.11, "end_members_gaps_in_this_structure_eV": {"HfS2": 1.85, "ZrS2": 1.67}, "mixing_energy_meV_per_atom": 0.6, "interaction_parameter_eV_per_shared_site": 0.007, "formation_energy_eV_per_atom": -1.8, "density_g_per_cm3": 4.84, "volume_Å3_per_atom": 22.59, "volume_above_vegards_law_percent": -0.1, "mean_nearest_neighbour_distances_Å": {"Hf–S": 2.54, "Zr–S": 2.56}}, "structure": {"cell": {"a": 3.653, "c": 5.865}, "sites": [[{"Hf": 0.486, "Zr": 0.514}, "1a", 0, 0, 0], ["S", "2d", "1/3", "2/3", 0.2455]], "relaxed_in": "r²SCAN+rVV10", "starting_structure": "one between the relaxed HfS2 and ZrS2, both begun in the structure of HfS2, which is a calculated one from the Materials Project"}, "ground_state": {"method": "r²SCAN+rVV10", "program": "dft", "energy_above_hull_meV_per_atom": 1}, "notes_on_the_results": {"notes": ["The structure is the supercell's average, in HfS2's symmetry, and the atoms lie up to 0.03 Å from its sites. A learned potential took the relaxation's first steps, and DFT finished it.", "The formation energy is relative to ω-Zr (lower in r²SCAN+rVV10 than its usual form), hcp Hf and orthorhombic S₈."]}, "run_times": {"this_property": ["r²SCAN+rVV10 single point, 5 runs (3 atoms): from 2 s (144 k-points) to 11 s (196 k-points, spin-polarised) on 4 vCPUs (AMD EPYC), summing to 26 s.", "r²SCAN+rVV10 relaxation, 4 runs (3 atoms): from 9 s (700 k-points, 5 steps) to 28 s (196 k-points, 9 steps) on 4 vCPUs (AMD EPYC), summing to 70 s.", "r²SCAN+rVV10 relaxation (105 atoms, 2×2×2 k-mesh, 5 steps): 13 min on 16 vCPUs (AMD EPYC).", "r²SCAN+rVV10 single point with band energies, 7 runs (3 atoms): from 2 s (196 k-points, bands at 12 k-points) to 4 s (196 k-points, bands at 119 k-points) on 4 vCPUs (AMD EPYC), summing to 20 s.", "r²SCAN+rVV10 single point with band energies (105 atoms, 1 k-point, bands at 19 k-points): 11 min on 16 vCPUs (AMD EPYC).", "r²SCAN+rVV10+SOC single point with band energies, 3 runs (3 atoms): from 8 s (144 k-points, bands at 11 k-points) to 10 s (35 k-points, bands at 7 k-points) on 4 vCPUs (AMD EPYC), summing to 26 s.", "The learned potential PET-MAD, first guess at the structure, which DFT may not use (3 atoms): 12 s on 4 vCPUs (AMD EPYC).", "The learned potential PET-MAD, relaxations of the shaken end members, with the choice of their supercell (105 atoms): 51 s on 4 vCPUs (AMD EPYC).", "HSE06 single point with band energies, 4 runs (3 atoms, bands at 7 k-points): from 16 s to 32 s (both of those: 35 k-points) on 16 vCPUs (AMD EPYC), summing to 1.8 min.", "icet and the learned potential PET-MAD, search for a special quasirandom structure, and its relaxation to start DFT from (105 atoms): 53 s on 4 vCPUs (AMD EPYC).", "HSE06 single point with unfolded bands (105 atoms, 1 k-point, bands at 6 k-points): 48 min on 32 vCPUs (Intel Xeon).", "Together these used 33 vCPU-hours.", "Of these, the runs added for a random alloy's supercell used 33 vCPU-hours.", "Its runs, timed or not, include those on its pure end members."]}}